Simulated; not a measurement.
{"formula": "SnP2O7", "space_group": "P-1", "property": "elastic stiffness", "method": {"name": "r²SCAN, from the stresses under strains of about 1% with the atoms relaxed, at 0 K", "program": "dft", "known_error": "In our tests of r²SCAN on semiconductors and insulators without moments, the bulk modulus was typically 6% from the measured one (167 crystals), and the shear modulus 4%, mostly too high (57)."}, "notes": ["The constants are the independent ones, in Voigt's notation, with x along a and y in the plane of a and b.", "The first three moduli are a polycrystal's, as Hill's means of Reuss's and Voigt's bounds, and they give the sound speeds and the Debye temperature. The hydrostatic bulk modulus is a single crystal's, in the limit of zero pressure. The minimum conductivity is Cahill's estimate of what vibrations alone would carry in the same solid fully disordered, at high temperature, and isn't the crystal's.", "An elastically stable crystal can still have unstable vibrations.", "The values leave out spin–orbit coupling.", "The remaining notes are on the crystal's structure and ground state.", "The gap in r²SCAN is typically 20 to 30% too narrow, by our tests."], "caution": "Some of these results are doubtful; see the notes after them.", "structure": {"cell": {"a": 5.116, "b": 6.764, "c": 8.415, "alpha": 68.66, "beta": 88.81, "gamma": 88.8}, "sites": [["Sn", "2i", 0.2419, 0.2104, 0.2312], ["P", "2i", 0.2474, 0.1161, 0.6636], ["P", "2i", 0.2768, 0.4512, 0.8127], ["O", "2i", 0.0356, 0.9407, 0.2842], ["O", "2i", 0.0958, 0.6414, 0.7396], ["O", "2i", 0.1765, 0.2867, 0.9781], ["O", "2i", 0.2857, 0.344, 0.6733], ["O", "2i", 0.3099, 0.1494, 0.4804], ["O", "2i", 0.4372, 0.9623, 0.7866], ["O", "2i", 0.4439, 0.4843, 0.1746]], "relaxed_in": "r²SCAN", "starting_structure": "a calculated one from the Materials Project"}, "values": {"bulk_modulus_GPa": 44.0, "shear_modulus_GPa": 30.6, "young_modulus_GPa": 74.5, "poisson_ratio": 0.22, "elastically_stable": true, "elastic_constants_GPa": {"C11": 97.6, "C12": 46.1, "C13": 13.0, "C22": 101, "C23": 3.6, "C33": 91.1, "C44": 26.8, "C55": 37.0, "C66": 51.4, "C14": 22.7, "C15": -4.0, "C16": 2.4, "C24": 6.1, "C25": 0.3, "C26": 15.2, "C34": -6.2, "C35": 9.1, "C36": 7.5, "C45": 6.2, "C46": 7.2, "C56": -13.8}, "density_g_per_cm3": 3.58, "hydrostatic_bulk_modulus_GPa": 41.9, "bulk_modulus_bounds_GPa": [41.9, 46.2], "shear_modulus_bounds_GPa": [23.0, 38.2], "universal_anisotropy_index": 3.4, "bulk_over_shear_modulus": 1.44, "young_moduli_along_x_y_z_GPa": [48.9, 69.0, 72.6], "linear_compressibilities_along_x_y_z_per_TPa": [5.63, 7.78, 10.5], "longitudinal_sound_speed_km_per_s": 4.86, "transverse_sound_speed_km_per_s": 2.92, "mean_sound_speed_km_per_s": 3.23, "debye_temperature_K": 403, "minimum_lattice_thermal_conductivity_W_per_m_K": 1.0}, "ground_state": {"method": "r²SCAN", "program": "dft", "energy_above_hull_meV_per_atom": 0, "magnetic_order": "none"}, "notes_on_the_results": {"notes": ["The crystal is so anisotropic that its polycrystal's shear modulus, and what follows from that, is only a rough guide."]}, "run_times": {"this_property": ["r²SCAN relaxation in a fixed cell for the elastic constants, 13 runs (20 atoms, 72 k-points): from 12 s (1 step) to 22 s (6 steps) on 16 vCPUs (AMD EPYC), summing to 4.0 min."]}}